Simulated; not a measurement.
{"formula": "Li2GeO3", "space_group": "Cmc2_1", "property": "doping limits", "method": {"name": "r²SCAN supercells of the charged native defects, at one k-point, corrected for their size, and set against HSE06's band edges", "program": "VASP 6.6.1, with our DFT code for the band edges and the permittivity, and pydefect 0.10.1 for the correction", "known_error": "Where two crystals' limits differed by 0.75 eV or more, the one with the lower value had reached the higher measured carrier density in 26 of 26 p-type pairs, mostly against three oxides, and 36 of 47 n-type ones, and in wide gaps the limits can be too hopeful by 0.7 eV or more."}, "notes": ["The limits are from vacancies of Li, Ge and O; interstitial Li, Ge and O; the antisites O on Li, O on Ge, Li on O, Ge on O, Ge on Li and Li on Ge. Net charges are in brackets, with any spin. With its electrons paired, each is taken at its usual charges, or, if it has none, at growing charges of both signs, up to one that is too great for it, and beyond 4 only as far as its ions' full charges lead. Unpaired electrons are tried where one of those states has a level for them. A listed state needn't be the defect's stable one anywhere in the gap, and at a high charge may include carriers that the host traps beside it. The supercell has 72 atoms, and its images lie 9.6 Å apart. There, at one mean-value k-point, away from Γ, VASP relaxed 89 defect structures with PBEsol, and then, with r²SCAN, each defect's best at each charge that it held. A relaxation stops, often at its first step in the second functional, once it is predicted to gain under 4 meV more in the first or 8 meV in the second, and that gain is counted. One that runs out of steps may have up to 50 meV left. The size correction (after Kumagai and Oba) uses a static permittivity of 5.8 to 7.5 by axis.", "A limit is the Fermi level at which the first of these native defects costs nothing, and says nothing of whether a dopant dissolves or is shallow.", "The remaining notes are on the crystal's structure and ground state.", "The gap in r²SCAN is typically 20 to 30% too narrow, by our tests."], "caution": "Some of these results are doubtful; see the notes after them.", "structure": {"cell": {"a": 9.583, "b": 5.449, "c": 4.852}, "sites": [["Li", "8b", 0.1755, 0.158, 0], ["Ge", "4a", 0, 0.3209, 0.4912], ["O", "4a", 0, 0.3655, 0.8621], ["O", "8b", 0.1532, 0.1813, 0.3974]], "relaxed_in": "r²SCAN", "starting_structure": "a measured one from the Crystallography Open Database"}, "values": {"host_band_gap_eV": 5.67, "p_type_limit_above_valence_band_eV": 1.31, "n_type_limit_below_conduction_band_eV": null, "growth_for_these_limits": "the best for each doping", "are_only_lower_bounds": true}, "ground_state": {"method": "r²SCAN", "program": "our DFT code", "energy_above_hull_meV_per_atom": 5, "magnetic_order": "none"}, "notes_on_the_results": {"notes": ["Aligned by the mean electrostatic potential, HSE06's valence-band top lies 0.84 eV below r²SCAN's, and its conduction-band bottom 0.35 eV above r²SCAN's, whose gap is 4.48 eV with the supercell's settings. The chemical potentials are bounded by the crystal's competing phases, calculated in our DFT code with r²SCAN at 0 K, and by O₂ at 1000 K and 1 bar, with free energies from CODATA and the NIST-JANAF tables. Any lower form of its own formula is ignored.", "p-type limit: 1.31 eV, counted from the valence-band top into the gap. With the Fermi level there, interstitial Li (+) costs nothing. This is in the growth that favours p-type doping most, with chemical potentials, counted from the elements at 0 K, of −3.10 eV for Li, −3.27 eV for Ge and −1.10 eV for O, in equilibrium with O₂ gas at 1000 K and 1 bar and solid Li₄Ge₅O₁₂ from the Materials Project.", "In that growth, with the Fermi level at the valence-band top, the formation energies, in the order in which the donors would pin it, are −1.31 eV for interstitial Li (+), −3.83 eV for Ge on Li (3+), −1.59 eV for the O vacancy (2+), −1.25 eV for Ge on Li (2+, spin 1/2), −1.76 eV for Li on O (3+), −1.96 eV for interstitial Ge (4+), −0.85 eV for interstitial Ge (3+, spin 1/2), −0.84 eV for Ge on O (4+), −0.07 eV for Li on O (2+, spin 1/2), 0.62 eV for Ge on O (6+), 0.33 eV for Ge on O (3+, spin 1/2), 0.81 eV for Ge on O (5+, spin 1/2), 0.60 eV for interstitial Ge (2+), 0.94 eV for Ge on Li (+), 2.54 eV for Ge on O (2+), 2.78 eV for O on Li (2+, spin 1/2), 1.41 eV for Li on O (+), 1.62 eV for the O vacancy (+, spin 1/2) and 3.14 eV for O on Li (+). Where a defect costs more at a greater charge, by these energies it never takes that charge with the Fermi level in the gap. For a lower form of Li on O (3+) there is only a rough estimate from PBEsol, by which it would pin the Fermi level later. Interstitial Li (+) has 4 O at 1.84 to 2.22 Å and 1 Li at 2.09 Å.", "n-type limit: not settled, since the whole cell rearranged around one form of Li on O (3−), which might pin first. The structures that did settle put it at 0.01 eV or more, counted from the conduction-band bottom into the gap. With the Fermi level at that value, the Li vacancy (−) costs nothing. This is with chemical potentials, counted from the elements at 0 K, of −1.73 eV for Li, 0.00 eV for Ge and −3.10 eV for O, in equilibrium with elemental Ge and solid Li₄GeO₄ from the Materials Project.", "In that growth, with the Fermi level at the conduction-band bottom, the formation energies, in the order in which the acceptors would pin it, are −0.01 eV for the Li vacancy (−), 0.55 eV for Li on O (3−), 0.58 eV for interstitial O (2−), 1.14 eV for Li on Ge (3−), 1.37 eV for O on Li (3−), 1.22 eV for Li on O (2−, spin 1/2), 2.99 eV for Ge on O (4−), 1.83 eV for Li on Ge (2−, spin 1/2), 2.82 eV for Ge on O (3−, spin 1/2), 4.10 eV for the Ge vacancy (4−), 4.80 eV for O on Ge (4−), 3.84 eV for the Ge vacancy (3−, spin 1/2), 2.85 eV for Ge on O (2−), 2.97 eV for O on Li (2−, spin 1/2), 1.70 eV for Li on O (−), 5.71 eV for O on Ge (3−, spin 1/2), 2.80 eV for interstitial O (−, spin 1/2), 3.02 eV for Ge on O (−, spin 1/2), 6.56 eV for O on Ge (2−), 4.75 eV for O on Li (−) and 8.15 eV for O on Ge (−, spin 1/2). Where a defect costs more at a greater charge, by these energies it never takes that charge with the Fermi level in the gap. Around the Li vacancy (−), its 4 nearest O (at first 1.93 to 2.13 Å away) move about 0.15 Å outwards.", "HSE06 often falls short in a gap this wide. DD-RSH-CAM, a hybrid whose exact exchange follows the crystal's screening in r²SCAN, puts the band edges 8.1 eV apart, by our DFT code and without spin–orbit coupling. In oxides that is often 0.5 eV or more too wide. With its edges in place of HSE06's, the same defects would give a p-type limit of 3.03 eV. That can't be trusted across so large a difference, but the limits from HSE06 are probably too hopeful.", "O on Li (3+), O on Ge (2+) and O on Ge (+) are left out, since each doesn't hold that charge here, and takes electrons from the valence band or from distant atoms. O on Ge (6−) and O on Ge (5−) are left out, since each doesn't hold that charge here, and gives electrons to the conduction band or to distant atoms. Whether a defect holds a charge was tested only in PBEsol or r²SCAN, so a state that is left out might be held with the Fermi level between r²SCAN's band edge and HSE06's.", "The remaining notes are on the crystal's structure and ground state.", "The crystal lies 5 meV per atom above another structure of this formula, one built by analogy with a form of Li₂SnO₃, in space group C2/c."]}, "run_times": {"this_property": ["Our DFT code, r²SCAN single point (12 atoms, 96 k-points): 5 s on 4 vCPUs (Intel Xeon 6975P-C).", "Our DFT code, HSE06 single point with band energies (12 atoms, 48 k-points, bands at 3 k-points): 31 s on 16 vCPUs (AMD EPYC).", "Our DFT code, r²SCAN single point with band energies (12 atoms, 162 k-points, bands at 4 k-points): 13 s on 4 vCPUs (AMD EPYC).", "Our DFT code, r²SCAN DFPT Γ-point phonons, permittivity and Born charges with their ground state (12 atoms, 96 k-points, further k-points of its own for the field's response): 35 s on 4 vCPUs (AMD EPYC 9R45).", "pydefect, finite-size charge corrections, 129 runs: 2 to 4 s each on 4 vCPUs, summing to 5.4 min.", "Our DFT code, r²SCAN DFPT permittivity and Born charges with their ground state (12 atoms, 96 k-points, further k-points of its own for the field's response): 11 s on 4 vCPUs (Intel Xeon 6975P-C).", "Our DFT code, RPA@r²SCAN dielectric matrix at one q-point with its ground state (12 atoms, 6 k-points, 1,137 empty bands, 150 eV screening cutoff): 38 s on 16 vCPUs (AMD EPYC).", "Our DFT code, DD-RSH-CAM single point (12 atoms, 48 k-points): 34 s on 16 vCPUs (Intel Xeon Platinum 8175M).", "Our DFT code, DD-RSH-CAM's screened stand-in single point with band energies (12 atoms, 48 k-points, bands at 3 k-points): 46 s on 16 vCPUs (AMD EPYC).", "Its runs, timed or not, include those on the perfect crystal, and any on an element, but not those behind its hull of competing phases."]}}